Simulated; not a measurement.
{"formula": "MnPt5Cu2", "space_group": "I4/mmm", "property": "magnetic ground state among collinear orders", "method": {"name": "r²SCAN", "program": "dft", "known_error": "On metals of V to Ni other than oxides and halides in our tests, it told rightly whether a magnet has a net moment or is an antiferromagnet in 82 of 96, made strong magnets' net moments 14% too large on average, and gave moments to 13 of 22 that have no magnetic order. Its competing phases and elements may have used any of our builds. Put on one zero, their energies agreed within 0.13 meV per atom in nine of ten, but about one magnetic run in fifty ended in another state."}, "notes": ["The moments are spins alone, and a site's is that within a sphere whose radius is about 0.4 of its atom's shortest bond.", "A label such as Pt1 counts that element's sites, in the structure's order.", "The values with spin–orbit coupling rest on a further run, with no atom moved and the spins started along c. All the others leave it out.", "Moments that are too large can reverse the polarisation's sign, as they do in iron.", "In our tests r²SCAN made most magnetic metals' net moments too large, a few by over half. A weak moment can be several times too large, and even a large one may not be real."], "caution": "Some of these results are doubtful; see the notes after them.", "structure": {"cell": {"a": 3.915, "c": 14.855}, "sites": [["Mn", "2a", 0, 0, 0], ["Pt", "2b", 0, 0, 0.5], ["Pt", "8g", 0, 0.5, 0.1306], ["Cu", "4e", 0, 0, 0.2506]], "relaxed_in": "r²SCAN", "starting_structure": "a calculated one from the Alexandria database"}, "values": {"magnetic_order": "ferromagnetic", "kind_of_order_is_decided_in_this_method": true, "net_moment_μB_per_formula_unit": 5.45, "magnetisation_T": 0.56, "site_moments_μB": {"Mn": 4.08, "Pt1": 0.39, "Pt2": 0.22, "Cu": 0.06}, "spin_polarisation_at_fermi_level_percent": -7, "with_spin_orbit": {"sizes_of_spin_moments_μB": {"Mn": 4.06, "Pt": {"from": 0.2, "to": 0.34}}, "net_spin_moment_μB_per_formula_unit": 5.24}, "without_it_on_the_same_k_points": {"sizes_of_spin_moments_μB": {"Mn": 4.08, "Pt": {"from": 0.23, "to": 0.39}}, "net_spin_moment_μB_per_formula_unit": 5.49}, "list_of_orders": [{"order": "parallel spins", "energy_meV_per_magnetic_atom": 0}, {"order": "spins opposed in none of the Mn–Mn pairs at 3.92 Å and all at 7.92 Å", "energy_meV_per_magnetic_atom": 12.4}, {"order": "spins opposed in 1/4 of the Mn–Mn pairs at 3.92 Å and 1/4 at 7.92 Å", "energy_meV_per_magnetic_atom": 22}, {"order": "spins opposed in half of the Mn–Mn pairs at 3.92 Å and half at 7.92 Å", "energy_meV_per_magnetic_atom": 30}, {"order": "spins opposed in all of the Mn–Mn pairs at 3.92 Å and half at 7.92 Å", "energy_meV_per_magnetic_atom": 103}]}, "ground_state": {"method": "r²SCAN", "program": "dft", "energy_above_hull_meV_per_atom": 20}, "notes_on_the_results": {"notes": ["By their coarse meshes of k-points, the list's energies can be several meV off.", "The polarisation is averaged over about 0.1 eV, and is negative since it favours the minority spin.", "This is the lowest state found from six collinear starts. The list's distances and energies, per Mn, are from rougher runs with fewer k-points, on the structure relaxed from parallel spins. With the two compared states relaxed and with the full k-points, the best other state lies 14.2 meV per Mn higher."]}}